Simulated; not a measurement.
{"formula": "Cu3N", "space_group": "Pm-3m", "property": "relaxed structure and ground state", "method": {"name": "SCAN", "program": "VASP 6.6.1", "in_general": "The crystal is relaxed with density functional theory in VASP, a plane-wave PAW code, using SCAN, a meta-GGA functional, with spin. DFT starts from a learned potential's guess (PET-MAD or PET-OMat) where that lies near the starting structure, and from the starting structure too where the guess goes far. A few collinear magnetic orders are tried wherever a moment survives, and the relaxation keeps the starting symmetry unless such an order lowers it. All this is at 0 K, for perfectly ordered crystals, without zero-point energy, spin–orbit coupling, a Hubbard U or long-range dispersion forces. VASP gives the energies, forces and stresses, and our own optimiser moves the atoms and the cell, with the stress corrected for the finite cutoff."}, "structure": {"cell": {"a": 3.774}, "sites": [["Cu", "3c", 0, 0.5, 0.5], ["N", "1b", 0.5, 0.5, 0.5]], "relaxed_in": "SCAN", "starting_structure": "a measured one from the Crystallography Open Database", "before_relaxation": {"space_group": "Pm-3m", "cell": {"a": 3.814}, "sites": [["Cu", "3c", 0, 0.5, 0.5], ["N", "1b", 0.5, 0.5, 0.5]]}}, "values": {"volume_Å3_per_atom": 13.44, "density_g_per_cm3": 6.32, "formation_energy_eV_per_atom": 0.246, "band_gap_eV": 0.23, "least_direct_gap_eV": 0.8, "magnetic_order": "none"}, "measured": ["Measured at an unlisted temperature: a = 3.814 Å (Zachwieja and Jacobs, Journal of the Less-Common Metals 161, 175, 1990; COD 1536894). The relaxed volume is 3.1% smaller."], "notes_on_the_results": {"notes": ["Relaxed Cu₃N: space group Pm-3m, 4 atoms in the primitive cell, 13.44 Å³ per atom, 6.32 g/cm³", "Neighbours: Cu has 2 N at 1.89 Å (180° apart) and 8 Cu at 2.67 Å. N has 6 Cu at 1.89 Å [NCu₆ octahedron].", "Formation energy: 0.246 eV per atom, from fcc Cu (space group Fm-3m) and N₂ molecules.", "Magnetism: no moments survive from a start with parallel spins.", "Band gap (SCAN): 0.23 eV, indirect, from R to M. The least direct gap is 0.80 eV, at a point near k = (0.5, 0.5, 0.29). Here k is in the reciprocal axes of the conventional cell."]}, "run_times": {"this_calculation": ["VASP, SCAN single point, 2 runs (4 atoms): 43 s (5×5×5 k-mesh, spin-polarised, light settings) and 66 s (500 k-points) on 4 vCPUs.", "The learned potential PET-OMat, finite-difference Hessian to precondition DFT's relaxation (4 atoms): 7 s on 4 vCPUs (Intel Xeon).", "VASP, SCAN relaxation (4 atoms, 5×5×5 k-mesh, 3 steps): 1.7 min on 4 vCPUs (Intel Xeon).", "VASP, SCAN single point with band energies (4 atoms, 500 k-points, bands at 99 k-points): 2.9 min on 4 vCPUs (AMD EPYC).", "Together these used 26 vCPU-minutes."]}}